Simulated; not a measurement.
{"formula": "In2Te3", "space_group": "Imm2", "property": "relaxed structure and ground state", "method": {"name": "optB86b-vdW", "program": "VASP 6.6.1", "in_general": "The crystal is relaxed with density functional theory in VASP, a plane-wave PAW code, using optB86b-vdW, a nonlocal van der Waals functional, with spin. DFT starts from a learned potential's guess (PET-MAD or PET-OMat) where that lies near the starting structure, and from the starting structure too where the guess goes far. A few collinear magnetic orders are tried wherever a moment survives, and the relaxation keeps the starting symmetry unless such an order lowers it. All this is at 0 K, for perfectly ordered crystals, without zero-point energy, spin–orbit coupling or a Hubbard U. VASP gives the energies, forces and stresses, and our own optimiser moves the atoms and the cell, with the stress corrected for the finite cutoff.", "caveats": ["Spin–orbit coupling, which is left out, may narrow or close this gap. In our tests on 257 tellurides, pooled over methods from PBE and r²SCAN to hybrids and G₀W₀, it took 0.2 eV off the gap in the median, and up to 0.6.", "The real crystal is zinc blende with a third of its In sites empty, at random or in a large superstructure. This is a small ordered model of it, in Imm2."]}, "values": {"volume_Å3_per_atom": 36.01, "density_g_per_cm3": 5.65, "formation_energy_eV_per_atom": -0.256, "band_gap_eV": 0.06, "least_direct_gap_eV": 0.09, "magnetic_order": "none"}, "structure": {"cell": {"a": 4.392, "b": 13.183, "c": 6.219}, "sites": [["In", "4d", 0, 0.1601, 0], ["Te", "2a", 0, 0, 0.2867], ["Te", "4d", 0, 0.354, 0.2026]], "relaxed_in": "optB86b-vdW", "starting_structure": "a calculated one from the Materials Project", "before_relaxation": {"space_group": "Imm2", "cell": {"a": 4.474, "b": 13.414, "c": 6.449}, "sites": [["In", "4d", 0, 0.1613, 0], ["Te", "2a", 0, 0, 0.2669], ["Te", "4d", 0, 0.3476, 0.2166]]}}, "notes_on_the_results": {"notes": ["Relaxed In₂Te₃: space group Imm2, 5 atoms in the primitive cell, 36.01 Å³ per atom, 5.65 g/cm³", "Neighbours: In has 4 Te (1 at 2.76, 1 at 2.85 and 2 at 2.88 Å) [InTe₄ tetrahedron, angles 100 to 114°]. Te1 has 2 In at 2.76 Å (100° apart). Te2 has 3 In (1 at 2.85 and 2 at 2.88 Å).", "Formation energy: −0.256 eV per atom, from tetragonal In (space group I4/mmm) and trigonal Te (space group P3_121).", "Magnetism: no moments survive from a start with parallel spins.", "Band gap (optB86b-vdW): 0.06 eV, indirect, from the zone-boundary point k = (0, 1, 0) to Γ. The least direct gap is 0.09 eV, at Γ. Spin–orbit coupling, which is left out, may narrow or close this gap. In our tests on 257 tellurides, pooled over methods from PBE and r²SCAN to hybrids and G₀W₀, it took 0.2 eV off the gap in the median, and up to 0.6. Here k is in the reciprocal axes of the conventional cell."]}, "run_times": {"this_calculation": ["The learned potential PET-MAD, first guess at the structure, which DFT may not use (5 atoms): 16 s on 4 vCPUs (AMD EPYC).", "VASP, optB86b-vdW single point (5 atoms, 24 k-points, spin-polarised, light settings): 37 s on 16 vCPUs (AMD EPYC).", "The learned potential PET-OMat, finite-difference Hessian to precondition DFT's relaxation, 2 runs (5 atoms): 13 to 14 s each on 4 vCPUs (AMD EPYC).", "VASP, optB86b-vdW relaxation, 2 runs (5 atoms): 2.6 min (120 k-points, 4 steps) and 2.7 min (243 k-points, 3 steps) on 16 vCPUs.", "VASP, optB86b-vdW single point with band energies (5 atoms, 243 k-points, bands at 130 k-points): 97 s on 16 vCPUs (Intel Xeon).", "Together these used 2.1 vCPU-hours."]}}